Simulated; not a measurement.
{"material": "amorphous SiO₂/largely crystalline HfO₂ with an oxide layer of 75% Na and 25% Li", "family": "dipole layers between amorphous silica and largely crystalline hafnia", "design": {"dopant": "Li", "codopant": "Na", "share": 75}, "added_cations_1e14_per_cm2": {"Li": 1.81, "Na": 5.44}, "method": "Learned potentials made this structure. NEP89 quenched the two films, and PET-MAD relaxed them, and then, with every mass set to 25 u, melted the middle of the stack at 5000 K, held it at 3200 K for 4.5 ps, cooled it to 1400 K in 9 ps and then to 100 K, and relaxed it. r²SCAN at 500 eV (PAW, Γ point, dipole correction) then relaxed it for up to 12 steps, towards 0.12 eV/Å. Atoms tagged 0 stayed where the potentials put them, and those tagged 2 moved as one body. The undoped stacks' and crystalline oxides' values were calculated beforehand in the DFT code, with the same PAW files. A threshold shift is the vacuum step of a blank, which is the same stack with a layer of HfO₂, less this stack's.", "check_against_measurements": "This method missed its check: for six elements, differences between mean shifts were 0.32 V off, where 0.25 was allowed and predicting no change gives 0.44. That supports a large change's direction, and not its size. The other quantities are unchecked. No measured shift was compared for Li. No measured shift was compared for Na.", "limits": "There is no silicon channel, gate metal or fixed charge, and the layer was put at the interface by hand. The potentials have no explicit long-range electrostatics. PET-MAD's energies favour large dipoles more than r²SCAN's do, so it probably exaggerates differences between layers. The slab's free faces can set its gap. The melt's height is fixed by an assumed volume for each oxide, which the added thickness mostly repeats.", "note": "This is one small glass. Its step scatters from glass to glass by 0.6 to 1.2 V, depending on the layer, so only the mean of many is a prediction. A state's shares are as the DFT code divides it among the atoms, and another division would give other shares.", "zero_of_the_shifts": "The blank only adds HfO₂ to HfO₂, which should shift nothing, yet its vacuum step lies 0.26 ± 0.05 V from that of the stack with no layer, for an unknown cause. So the zero of these shifts is unsure by about that much, and those from the blank were mostly more negative than the measured ones.", "threshold_shift_of_all_cells_V": {"mean": -1.454, "standard_error": 0.088, "cells": 125, "mean_from_the_stack_with_no_layer": -1.189}, "r2SCAN": {"vacuum_step_hafnia_less_silica_eV": -1.28, "slab_gap_eV": 3.355, "highest_filled_state_shares": {"Si": 0.05, "O": 0.94, "Hf": 0.0, "Na": 0.0, "Li": 0.02}, "lowest_empty_state_shares": {"Si": 0.02, "O": 0.52, "Hf": 0.4, "Na": 0.06, "Li": 0.0}, "threshold_shift_V": -0.561, "largest_force_left_eV_per_angstrom": 0.199, "dopants": {"Li": {"effective_coordination_number": 3.05, "oxygen_bond_angstrom": 1.866, "share_of_its_oxygens_on_Si": 0.33, "share_of_its_oxygens_on_Hf": 0.67}, "Na": {"effective_coordination_number": 4.5, "oxygen_bond_angstrom": 2.35, "share_of_its_oxygens_on_Si": 0.31, "share_of_its_oxygens_on_Hf": 0.77}}, "Si_O_Si_bridges": 43, "oxygens_on_one_Si": 10, "O_O_bonds": 0}, "structure_from_the_learned_potentials": {"cell_angstrom": [10.5, 10.5, 28.0], "elements": "Si O O O O Si Si O O O Si O Si O O Si Si O Si Si O O O O O O O Si O O Si O O O O O O O Si O Si Si O O Si O Si O O O O Si O O O O Si O O O Si O O Si O O Si O O Si Si Si O O O O Hf O O Hf Hf O O O O O Hf O O O O O Hf O O O Hf O O O O O O Hf O O Hf Hf Hf O O O O O Hf O O Hf Hf Hf O O Hf O O Hf O O O O Hf Hf O O Hf O Hf O Hf Hf O Hf Hf O Na Na Li Na Na O Li Na O O O Na", "tags": "111110100100100011010101010011010011110010011010100100100001111001011011112111211211121112121122212211112122121221111112222221212122112222122222111111111111", "positions_angstrom": [[0.405, 3.361, 14.012], [8.767, 8.96, 12.384], [1.622, 0.091, 9.757], [6.88, 0.63, 10.635], [3.182, 5.847, 13.469], [1.683, 9.349, 5.97], [9.112, 7.06, 9.598], [3.358, 4.165, 8.566], [4.925, 0.256, 5.728], [8.384, 6.66, 13.749], [9.61, 0.079, 6.154], [5.833, 0.377, 8.194], [4.001, 2.841, 11.381], [0.012, 7.313, 8.846], [5.95, 8.423, 5.398], [5.747, 9.278, 8.464], [8.092, 1.555, 9.973], [3.233, 1.354, 14.49], [7.364, 8.308, 6.242], [6.767, 1.625, 11.984], [2.105, 6.207, 7.813], [3.71, 4.709, 16.013], [8.967, 1.576, 5.976], [10.015, 3.398, 15.36], [4.511, 8.769, 7.519], [5.396, 8.749, 9.938], [7.072, 8.589, 7.826], [4.584, 9.181, 5.925], [0.668, 1.763, 13.643], [2.664, 2.531, 12.216], [1.116, 0.447, 8.275], [4.418, 4.417, 11.57], [8.209, 4.13, 6.666], [3.106, 8.949, 5.247], [0.377, 7.406, 13.293], [4.847, 7.074, 11.844], [5.229, 2.075, 12.112], [0.331, 9.005, 11.102], [8.014, 2.541, 6.898], [8.266, 6.064, 8.567], [9.372, 7.417, 12.708], [0.682, 6.831, 7.442], [0.907, 7.991, 6.363], [8.537, 8.573, 9.829], [9.302, 9.5, 10.902], [1.533, 2.036, 8.26], [2.212, 1.358, 13.234], [8.243, 2.182, 8.47], [1.693, 5.287, 10.324], [2.145, 10.183, 7.282], [6.48, 2.259, 6.49], [1.802, 9.653, 11.038], [10.131, 0.107, 7.712], [10.202, 5.732, 6.786], [7.307, 1.24, 13.416], [7.892, 6.78, 6.073], [8.597, 5.654, 7.017], [3.987, 2.076, 7.3], [8.492, 9.428, 5.835], [9.259, 6.57, 11.202], [4.569, 5.673, 12.589], [3.962, 6.504, 9.477], [7.803, 2.717, 11.138], [5.31, 1.259, 6.932], [0.48, 10.253, 5.276], [3.756, 2.157, 9.937], [3.064, 2.584, 8.498], [2.13, 10.435, 12.435], [9.345, 0.574, 10.453], [2.675, 5.5, 9.133], [4.257, 7.709, 10.464], [2.68, 5.162, 14.828], [2.015, 0.699, 16.908], [8.436, 3.422, 17.425], [1.818, 9.189, 20.939], [10.443, 2.527, 18.713], [7.178, 9.342, 17.319], [8.596, 0.609, 16.975], [8.816, 9.189, 20.938], [3.321, 9.282, 17.198], [2.457, 5.596, 17.671], [3.568, 8.862, 22.752], [0.111, 9.655, 15.071], [3.179, 8.945, 15.19], [0.272, 10.426, 19.008], [1.813, 1.216, 20.738], [1.769, 1.551, 18.717], [6.58, 7.988, 18.561], [6.666, 8.571, 15.453], [5.317, 3.937, 20.938], [1.709, 6.192, 15.629], [8.818, 3.941, 20.941], [5.509, 6.376, 18.573], [6.426, 5.852, 16.682], [3.566, 1.17, 22.692], [0.066, 6.422, 22.703], [3.568, 10.302, 21.221], [5.233, 2.147, 16.486], [7.067, 6.421, 22.697], [1.818, 3.94, 20.936], [3.692, 7.343, 17.701], [7.096, 0.083, 19.04], [3.421, 10.383, 19.064], [5.221, 1.245, 18.501], [0.07, 3.611, 22.751], [1.354, 8.472, 17.058], [5.317, 7.716, 22.328], [0.066, 10.304, 21.222], [10.294, 3.95, 17.278], [7.066, 3.611, 22.753], [3.748, 5.155, 19.053], [0.066, 8.864, 22.751], [8.815, 1.217, 20.741], [5.2, 10.13, 17.121], [6.774, 6.697, 14.964], [3.573, 2.38, 18.395], [5.744, 5.544, 13.685], [8.418, 1.771, 18.699], [10.344, 9.926, 17.04], [8.816, 7.717, 22.329], [8.818, 6.468, 20.744], [3.568, 6.42, 22.7], [5.316, 2.465, 22.327], [5.314, 1.216, 20.742], [0.066, 1.17, 22.694], [3.354, 2.517, 16.188], [7.065, 8.862, 22.752], [9.049, 8.508, 17.371], [5.315, 6.464, 20.744], [1.958, 3.745, 14.542], [8.817, 2.465, 22.327], [1.816, 7.718, 22.332], [1.802, 3.565, 17.256], [6.96, 5.23, 19.183], [0.067, 5.056, 21.229], [5.318, 9.187, 20.936], [3.568, 5.054, 21.227], [7.068, 1.169, 22.699], [1.391, 8.184, 14.929], [7.068, 5.052, 21.226], [1.816, 6.468, 20.747], [1.817, 2.465, 22.324], [7.068, 10.303, 21.225], [3.567, 3.611, 22.752], [8.359, 4.638, 12.166], [0.819, 7.89, 19.205], [6.784, 4.061, 17.757], [7.586, 2.346, 15.479], [8.582, 6.679, 18.559], [6.639, 2.555, 18.867], [0.856, 5.452, 11.826], [5.219, 0.014, 14.613], [10.397, 4.284, 12.871], [0.46, 5.636, 18.242], [2.926, 8.545, 10.848], [9.319, 0.313, 13.725]]}, "structure_after_r2SCAN": {"cell_angstrom": [10.5, 10.5, 28.0], "elements": "Si O O O O Si Si O O O Si O Si O O Si Si O Si Si O O O O O O O Si O O Si O O O O O O O Si O Si Si O O Si O Si O O O O Si O O O O Si O O O Si O O Si O O Si O O Si Si Si O O O O Hf O O Hf Hf O O O O O Hf O O O O O Hf O O O Hf O O O O O O Hf O O Hf Hf Hf O O O O O Hf O O Hf Hf Hf O O Hf O O Hf O O O O Hf Hf O O Hf O Hf O Hf Hf O Hf Hf O Na Na Li Na Na O Li Na O O O Na", "tags": "111110100100100011010101010011010011110010011010100100100001111001011011112111211211121112121122212211112122121221111112222221212122112222122222111111111111", "positions_angstrom": [[0.11, 3.134, 13.829], [8.627, 8.878, 12.304], [1.555, 0.077, 9.766], [6.827, 0.571, 10.552], [2.938, 5.685, 13.418], [1.683, 9.349, 5.97], [9.078, 7.08, 9.551], [3.358, 4.165, 8.566], [4.925, 0.256, 5.728], [8.112, 6.566, 13.645], [9.61, 0.079, 6.154], [5.833, 0.377, 8.194], [3.91, 2.75, 11.377], [0.012, 7.313, 8.846], [5.95, 8.423, 5.398], [5.747, 9.278, 8.464], [8.053, 1.529, 9.956], [2.869, 1.157, 14.622], [7.364, 8.308, 6.242], [6.68, 1.537, 11.911], [2.105, 6.207, 7.813], [3.398, 4.528, 15.903], [8.967, 1.576, 5.976], [9.629, 3.072, 15.117], [4.511, 8.769, 7.519], [5.395, 8.699, 9.937], [7.072, 8.589, 7.826], [4.584, 9.181, 5.925], [0.462, 1.546, 13.431], [2.612, 2.403, 12.253], [1.116, 0.447, 8.275], [4.244, 4.34, 11.49], [8.209, 4.13, 6.666], [3.106, 8.949, 5.247], [0.131, 7.094, 13.066], [4.646, 7.007, 11.869], [5.156, 2.012, 12.086], [0.291, 9.02, 11.196], [8.014, 2.541, 6.898], [8.266, 6.064, 8.567], [9.097, 7.3, 12.596], [0.682, 6.831, 7.442], [0.907, 7.991, 6.363], [8.578, 8.615, 9.755], [9.272, 9.497, 10.904], [1.533, 2.036, 8.26], [2.059, 1.232, 13.215], [8.243, 2.182, 8.47], [1.708, 5.333, 10.344], [2.145, 10.183, 7.282], [6.48, 2.259, 6.49], [1.774, 9.603, 11.011], [10.131, 0.107, 7.712], [10.202, 5.732, 6.786], [7.23, 1.107, 13.31], [7.892, 6.78, 6.073], [8.597, 5.654, 7.017], [3.987, 2.076, 7.3], [8.492, 9.428, 5.835], [9.037, 6.503, 11.104], [4.335, 5.566, 12.541], [4.003, 6.46, 9.428], [7.681, 2.675, 11.095], [5.31, 1.259, 6.932], [0.48, 10.253, 5.276], [3.691, 2.092, 9.926], [3.064, 2.584, 8.498], [2.222, 10.326, 12.406], [9.305, 0.574, 10.472], [2.675, 5.5, 9.133], [4.227, 7.666, 10.428], [2.372, 4.93, 14.717], [0.999, -0.196, 16.871], [7.827, 2.806, 17.212], [1.0, 8.638, 20.787], [9.864, 1.978, 18.473], [6.379, 8.808, 17.243], [7.889, -0.032, 16.857], [7.999, 8.638, 20.785], [2.606, 8.849, 17.136], [1.548, 5.452, 17.61], [2.75, 8.312, 22.599], [-0.631, 9.027, 14.988], [2.496, 8.59, 15.114], [-0.674, 9.851, 18.923], [0.996, 0.665, 20.585], [1.026, 0.811, 18.564], [5.718, 7.493, 18.487], [5.902, 8.185, 15.31], [4.499, 3.386, 20.785], [1.225, 5.795, 15.464], [8.0, 3.39, 20.789], [4.736, 5.824, 18.364], [6.043, 5.511, 16.573], [2.749, 0.619, 22.54], [-0.752, 5.871, 22.55], [2.751, 9.751, 21.069], [4.824, 2.097, 16.659], [6.25, 5.87, 22.545], [1.0, 3.39, 20.784], [3.053, 6.951, 17.554], [6.322, -0.434, 18.894], [2.621, 9.855, 18.961], [4.598, 0.863, 18.423], [-0.748, 3.06, 22.598], [0.62, 7.704, 17.056], [4.499, 7.165, 22.175], [-0.752, 9.753, 21.07], [9.684, 3.438, 17.092], [6.248, 3.06, 22.6], [2.895, 4.74, 18.867], [-0.752, 8.313, 22.598], [7.997, 0.666, 20.588], [4.446, 9.81, 16.996], [6.507, 6.409, 14.927], [2.745, 1.756, 18.072], [5.513, 5.323, 13.61], [7.825, 1.184, 18.538], [9.568, 9.222, 16.937], [7.999, 7.166, 22.176], [8.001, 5.917, 20.591], [2.751, 5.87, 22.547], [4.499, 1.914, 22.175], [4.497, 0.665, 20.589], [-0.751, 0.62, 22.542], [2.98, 2.513, 16.17], [6.248, 8.311, 22.6], [8.184, 7.811, 17.176], [4.497, 5.913, 20.592], [1.666, 3.512, 14.388], [7.999, 1.914, 22.174], [0.998, 7.167, 22.179], [1.239, 3.484, 16.989], [6.11, 4.63, 19.031], [-0.75, 4.505, 21.076], [4.5, 8.636, 20.783], [2.75, 4.503, 21.074], [6.25, 0.618, 22.546], [0.803, 7.716, 14.845], [6.25, 4.502, 21.073], [0.998, 5.917, 20.594], [1.0, 1.914, 22.171], [6.251, 9.752, 21.072], [2.749, 3.06, 22.599], [8.094, 4.577, 12.125], [-0.509, 7.282, 19.184], [6.127, 3.396, 17.625], [6.844, 1.882, 15.348], [7.72, 5.933, 18.288], [6.105, 2.015, 18.925], [0.626, 5.378, 11.731], [4.33, -0.81, 14.394], [10.164, 4.095, 12.694], [-0.46, 5.147, 18.134], [2.871, 8.5, 10.702], [9.124, 0.184, 13.783]]}, "run_times": ["melt and quench of 2 cells with the learned potential PET-MAD, 64 runs (156 atoms): 2,071 to 7,393 s each on 4 vCPUs (AMD EPYC, Intel Xeon).", "r²SCAN relaxation, 126 runs (156 atoms): 105 to 1,042 s each on 16 vCPUs (AMD EPYC, Intel Xeon).", "HSE06 single point, 4 runs (156 atoms): 309 to 415 s each on 16 vCPUs (AMD EPYC)."]}